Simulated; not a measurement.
{"title": "Solution and diffusion of O in amorphous Ru₅₀Ti₅₀", "host": "amorphous Ru₅₀Ti₅₀", "guest": "O", "method": "Plane-wave PAW DFT in VASP 6.6.1, as means over periodic cells of 100 to 120 atoms that learned potentials quenched. The learned potential PET-MAD-S 1.6 mapped the guest's sites and hops. r²SCAN chose among them, and relaxed the lowest site and the highest saddle. PBEsol and RPBE are single points on those structures, scaled to their own volumes of the host, and may themselves prefer others. The searches, relaxations and vibrations used 400 eV, the k-point (¼, ¼, ¼), Gaussian smearing of 0.15 eV and, for most elements, cheaper PAW files. The final single points used 500 eV, a shifted 2×2×2 mesh and smearing of 0.1 eV, extrapolated to none, with the files O_GW_new, Ti_sv, Ru_pv. Atoms were moved without spin. r²SCAN's final run was repeated from starting moments for the glass alone, and for another structure if that or a rough test of its own gained over 0.01 eV. The lower counts, and the other methods have no spin. r²SCAN favours moments, so a few μB in a cell needn't mean that the real glass is magnetic. The potential's own forces on the glass alone were subtracted from it, and we added weak springs against the glass's rearrangements, which it puts too low. Sites and tops were ranked by DFT's single points, less the potential's estimate of their further relaxation, and it also chose the steps of DFT's relaxations. The highest saddle was converged on DFT's forces, has a negative curvature along its mode, and was relaxed to both sides. The energies of the other sites and tops are r²SCAN's single points at structures that the potential relaxed, and so are too high, and can lie over the converged saddle. The chain's neighbours and jumps are all the potential's, and its sample of places is spread evenly over the potential's ranking.", "lab_check": "This sort of case hasn't been checked against measurements. For H in metallic glasses, the same calculation mostly gave barriers that were too high, by 30 to 80%, and too low a D.", "known_errors": "Six cells with H, O or F were repeated in r²SCAN in four ways: on a 3×3×3 mesh, at 600 eV with more exact PAW files, relaxed on the final settings, and in a second program (our DFT code). The activation energy of diffusion moved by at most 0.08 eV or 6%, and the solution energy by at most 0.03 eV or 14% for H, and 0.11 eV or 3% for O and F. The search can err by more. A harder map, from another seed, changed neither energy in three cells with H. In six with O or F it left the solution energy alone, and changed the activation energy by −7 to +3%, or once by −13% through a fall of the glass's own. In three with Cl it moved the solution energy by −0.9 to +0.2 eV (up to 70%), and the activation energy by −8 to +39%. Relaxing four more sites in DFT gave a lower total energy in 2 of 12 cells with O or F, by 8 and 24% of the activation energy, perhaps through falls of the glass's own. No other guest had these tests. They came before a further search, with the guest in each host atom's place, which a cell names if it had it. Between the cells of one glass, the activation energy of diffusion has a standard deviation of about 15%. The solution energy's is 0.06 eV for H in alloys and 0.2 eV in nitrides and carbides (of a typical 0.4 eV), 0.2 to 0.3 eV for N, O and F (about 10%), 0.3 to 0.4 eV for B, C and Cl (35 to 50%), and 0.2, 0.45 and 0.7 eV for He, S and Ar (about 20%). Br's is 0.7 eV, as large as its typical value. A smaller difference between two hosts may be chance.", "the_host": {"cells": "3 periodic cells with no surface, chosen from four or five for a low energy and no strong Bragg peak, though so small a cell can be partly ordered or demixed. Learned potentials quenched them from the melt (NEP89, under 1 GPa, at about 100 K/ps; PET-MAD-S 1.6 at about 100 and 2000 K/ps). The learned PET-MAD-S 1.6 annealed each briefly and kept whichever of 510 or more local disturbances, swaps of unlike atoms among them, lowered it, and r²SCAN relaxed it to about zero stress, in our DFT code, which also gave its density and modulus. Such a glass can still settle further, and a deposited film can be more porous, less pure or crystalline.", "atoms_in_a_cell": {"Ru": 50, "Ti": 50}, "density_g_cm3": 8.17, "rough_bulk_modulus_GPa": 200.0}, "definitions": "The guest is one added, neutral atom in a cell of fixed size. No atom is taken out, so a slow reaction with the film could end lower. Its solution energy is that of the lowest site found, over the glass and one atom's share of triplet O₂ gas, in the same method. The activation energy of permeation is that of the highest saddle on the lowest chain of hops found that repeats without end, in whichever direction is easiest, from the same zero, and can be negative. That of diffusion is the difference of the two. Both are for a dilute guest that has found the lowest site, with no pores, surfaces or other guests, and none of the three includes vibrations. A chain restores the glass once in each period, so any easier way that leaves it changed, as by trading places with its atoms, is missed. Sites at which the potential shows that the glass has had a fall of its own aren't used. Where DFT still finds that the glass's moves at the site or the saddle lower it without the guest, that energy counts from the lower glass. The guest's own damage can hide such a fall, and none is taken out of the total energies of the chain and the other places. Vibrations are the guest's own, harmonic, with the host held, and at the saddle the two highest count. All three can be real there, since the unstable mode also moves the host. A zero-point term is to be added to its energy. D can be off by several orders of magnitude, and by most when cold. It's the chain's mean squared jump times the quantum harmonic rate from the lowest site over the highest saddle, with no tunnelling, no other sites filled and no other saddles. Its mean over the cells is geometric. A partial volume comes from the rise in pressure and the host's rough bulk modulus, and so does the estimated change at a relaxed volume, which isn't included in any value. Neighbours are at most 15% farther than the nearest atom, or 28% once each distance is divided by the sum of the two covalent radii. atoms_near gives the x, y and z from the guest, in Å, of the atoms within 3.4 Å. Charges are Bader's.", "means_over_the_cells": {"solution_energy_eV": {"r²SCAN": -4.43, "PBEsol": -4.28, "RPBE": -3.69}, "activation_energy_of_permeation_eV": {"r²SCAN": -2.56, "PBEsol": -2.54, "RPBE": -1.99}, "activation_energy_of_diffusion_eV": {"r²SCAN": 1.88, "PBEsol": 1.74, "RPBE": 1.7}, "zero-point_terms_eV": {"r²SCAN": {"solution_energy": 0.03, "activation_energy_of_permeation": 0.01, "activation_energy_of_diffusion": -0.02}}, "log10_of_D_in_m²_per_s": {"25 °C": {"r²SCAN": -38.4, "PBEsol": -36.1, "RPBE": -35.4, "spread": 3.0}, "100 °C": {"r²SCAN": -32.0, "PBEsol": -30.2, "RPBE": -29.6, "spread": 2.4}, "400 °C": {"r²SCAN": -20.7, "PBEsol": -19.7, "RPBE": -19.4, "spread": 1.3}}, "log10_of_the_ideal_gas's_pressure_in_bar_that_half_fills_the_lowest_site": {"25 °C": {"r²SCAN": -140.1, "PBEsol": -134.9, "RPBE": -115.1, "spread": 25.0}, "100 °C": {"r²SCAN": -110.1, "PBEsol": -105.9, "RPBE": -90.1, "spread": 20.0}, "400 °C": {"r²SCAN": -56.9, "PBEsol": -54.6, "RPBE": -45.8, "spread": 11.1}}}, "methods_agree_on_the_sign_of": {"solution_energy": true, "activation_energy_of_permeation": true}, "methods'_spread_as_a_%_of_the_activation_energy_of_diffusion": 9, "by_cell": {"cell 1": {"search": "On the potential, 220 starts, 100 shakes of the lower sites and 274 rough paths gave sites at 147 places over 1 Å apart, and 33 saddles. No saddles were found to join 4 of the paths that were refined, which count by their highest points. In its further search for the lowest site, 500 starts had the guest in a host atom's place, and that atom in a hole beside it.", "solution_energy_eV": {"r²SCAN": -4.18, "PBEsol": -4.04, "RPBE": -3.49}, "activation_energy_of_permeation_eV": {"r²SCAN": -2.4, "PBEsol": -2.32, "RPBE": -1.8}, "activation_energy_of_diffusion_eV": {"r²SCAN": 1.77, "PBEsol": 1.72, "RPBE": 1.7}, "r²SCAN": {"lowest_site": {"neighbours_Å": "Ti 1.92, Ti 1.98, Ti 2.06, Ti 2.09", "charge_e": -1.31, "cell's_moment_μB": {"with_the_guest": 0.0, "glass_alone": 0.0}, "wavenumbers_per_cm": "309, 401, 527", "partial_volume_Å³": 5.5, "estimated_change_at_a_relaxed_volume_eV": -0.04, "host's_largest_move_Å": "Ru 1.32", "without_the_guest": "the glass relaxes to another state, at +0.07 eV on the searches' settings", "atoms_near": "Ti 0.23 1.87 -0.35; Ti 1.09 -0.48 1.59; Ti -1.35 -1.52 -0.35; Ti 1.42 -0.78 -1.31; Ru -1.92 0.62 1.21; Ru -0.57 -0.37 -2.72; Ru 0.27 -2.92 1.13; Ti -1.35 -1.22 2.70"}, "highest_saddle": {"neighbours_Å": "Ti 1.92, Ti 2.00, Ti 2.02, Ru 2.11, Ru 2.19", "charge_e": -1.28, "cell's_moment_μB": {"with_the_guest": 0.0, "glass_alone": 0.0}, "wavenumbers_per_cm": "306, 405, 534", "partial_volume_Å³": 6.9, "estimated_change_at_a_relaxed_volume_eV": -0.05, "host's_largest_move_Å": "Ru 0.61", "without_the_guest": "the glass relaxes back", "atoms_near": "Ti -1.11 -0.97 1.22; Ti -1.40 1.38 -0.37; Ti 1.43 0.96 1.07; Ru 1.00 -0.26 -1.84; Ru 1.35 -1.65 0.50; Ti -1.17 -1.66 -1.60; Ru -0.65 1.62 2.48; Ti 1.72 2.39 -1.39"}, "total_energies_over_the_lowest_site's_on_the_searches'_settings_eV": {"an_even_sample_of_the_places": [["1 Ru, 4 Ti", 0.44], ["2 Ru, 3 Ti", 0.92], ["2 Ru, 3 Ti", 0.92], ["1 Ru, 4 Ti", 1.1], ["1 Ru, 3 Ti", 1.36], ["3 Ru, 3 Ti", 1.83], ["2 Ru, 3 Ti", 1.82], ["2 Ru, 2 Ti", 2.12], ["3 Ru, 3 Ti", 2.2], ["3 Ru, 3 Ti", 2.82]], "one_period_of_the_chain": [{"from": "1 Ru, 4 Ti", "site_eV": 0.71, "jump_Å": 2.4, "through": "1 Ru, 4 Ti", "converged_saddle_eV": 1.67}, {"from": "1 Ru, 4 Ti", "site_eV": 1.29, "jump_Å": 0.5, "through": "1 Ru, 4 Ti", "top_eV": 1.18}, {"from": "5 Ti", "site_eV": 1.27, "jump_Å": 0.6, "through": "5 Ti", "top_eV": 1.24}, {"from": "1 Ru, 4 Ti", "site_eV": 1.04, "jump_Å": 1.8, "through": "1 Ru, 3 Ti", "top_eV": 1.28}, {"from": "1 Ru, 4 Ti", "site_eV": 1.25, "jump_Å": 0.8, "through": "1 Ru, 3 Ti", "top_eV": 1.21}, {"from": "2 Ru, 3 Ti", "site_eV": 0.92, "jump_Å": 1.5, "through": "1 Ru, 3 Ti", "rough_path's_top_eV": 1.95}, {"from": "1 Ru, 4 Ti", "site_eV": 1.12, "jump_Å": 1.3, "through": "1 Ru, 3 Ti", "top_eV": 1.17}, {"from": "1 Ru, 4 Ti", "site_eV": 0.52, "jump_Å": 0.7, "through": "4 Ti", "top_eV": 0.6}, {"from": "4 Ti", "site_eV": 0.45, "jump_Å": 1.8, "through": "3 Ti", "top_eV": 1.21}, {"from": "2 Ru, 4 Ti", "site_eV": 0.82, "jump_Å": 0.3, "through": "2 Ru, 4 Ti", "top_eV": 1.32}, {"from": "2 Ru, 4 Ti", "site_eV": 0.92, "jump_Å": 1.2, "through": "1 Ru, 3 Ti", "top_eV": 1.46}, {"from": "1 Ru, 3 Ti", "site_eV": 1.34, "jump_Å": 1.6, "through": "1 Ru, 3 Ti", "top_eV": 1.72}, {"from": "1 Ru, 3 Ti", "site_eV": 1.34, "jump_Å": 1.1, "through": "3 Ti", "top_eV": 1.21}, {"from": "1 Ru, 4 Ti", "site_eV": 0.65, "jump_Å": 1.7, "through": "1 Ru, 3 Ti", "top_eV": 1.01}, {"from": "5 Ti", "site_eV": 0.55, "jump_Å": 1.1, "through": "3 Ti", "top_eV": 0.78}, {"from": "4 Ti", "site_eV": 0.64, "jump_Å": 0.7, "through": "4 Ti", "top_eV": 0.74}]}}}, "cell 2": {"search": "On the potential, 220 starts, 100 shakes of the lower sites and 325 rough paths gave sites at 135 places over 1 Å apart, and 27 saddles. No saddles were found to join 7 of the paths that were refined, which count by their highest points. Of its 191 minima, 21 weren't used, as the glass there had made a move that, on the potential, also lowers it without the guest. In its further search for the lowest site, 500 starts had the guest in a host atom's place, and that atom in a hole beside it.", "solution_energy_eV": {"r²SCAN": -4.63, "PBEsol": -4.42, "RPBE": -3.88}, "activation_energy_of_permeation_eV": {"r²SCAN": -2.39, "PBEsol": -2.43, "RPBE": -1.87}, "activation_energy_of_diffusion_eV": {"r²SCAN": 2.23, "PBEsol": 1.99, "RPBE": 2.01}, "r²SCAN": {"lowest_site": {"neighbours_Å": "Ti 1.94, Ti 1.95, Ti 1.97, Ti 1.98", "charge_e": -1.33, "cell's_moment_μB": {"with_the_guest": 0.0, "glass_alone": 0.0}, "wavenumbers_per_cm": "375, 408, 590", "partial_volume_Å³": 6.2, "estimated_change_at_a_relaxed_volume_eV": -0.05, "host's_largest_move_Å": "Ti 0.26", "without_the_guest": "the glass relaxes back", "atoms_near": "Ti -0.46 -1.08 -1.54; Ti 1.03 1.56 0.53; Ti -1.82 0.05 0.75; Ti 0.83 -1.30 1.24; Ru 2.69 -1.06 -0.78; Ti 1.84 0.62 -2.48; Ti -0.60 2.24 -2.16; Ru -2.60 0.88 -1.67; Ru -2.63 -1.87 -0.80; Ru 2.81 0.49 1.81"}, "highest_saddle": {"neighbours_Å": "Ti 2.01, Ti 2.05, Ru 2.08, Ti 2.13, Ru 2.31", "charge_e": -1.28, "cell's_moment_μB": {"with_the_guest": 0.0, "glass_alone": 0.0}, "wavenumbers_per_cm": "60, 394, 434", "partial_volume_Å³": 6.4, "estimated_change_at_a_relaxed_volume_eV": -0.05, "host's_largest_move_Å": "Ru 0.96", "without_the_guest": "the glass relaxes back", "atoms_near": "Ti 1.76 0.59 -0.75; Ti -0.76 -0.11 1.90; Ru -0.20 1.99 0.58; Ti -0.79 0.05 -1.98; Ru -0.46 -2.19 -0.57; Ti 2.03 -1.08 1.62; Ti -3.08 -0.33 -0.09; Ru 1.66 -1.34 -2.31"}, "total_energies_over_the_lowest_site's_on_the_searches'_settings_eV": {"an_even_sample_of_the_places": [["1 Ru, 5 Ti", 0.81], ["1 Ru, 4 Ti", 1.45], ["1 Ru, 3 Ti", 1.8], ["1 Ru, 4 Ti", 1.45], ["2 Ru, 3 Ti", 1.81], ["2 Ru, 4 Ti", 1.91], ["2 Ru, 3 Ti", 2.44], ["2 Ru, 4 Ti", 2.71], ["3 Ru, 2 Ti", 2.98], ["2 Ru, 3 Ti", 3.14]], "one_period_of_the_chain": [{"from": "2 Ru, 3 Ti", "site_eV": 2.1, "jump_Å": 1.9, "through": "2 Ru, 3 Ti", "converged_saddle_eV": 2.23}, {"from": "1 Ru, 3 Ti", "site_eV": 1.81, "jump_Å": 1.2, "through": "2 Ru, 2 Ti", "top_eV": 2.39}, {"from": "2 Ru, 2 Ti", "site_eV": 1.94, "jump_Å": 1.0, "through": "2 Ru, 2 Ti", "top_eV": 1.99}, {"from": "1 Ru, 3 Ti", "site_eV": 1.5, "jump_Å": 1.4, "through": "1 Ru, 4 Ti", "rough_path's_top_eV": 1.43}, {"from": "2 Ru, 3 Ti", "site_eV": 1.37, "jump_Å": 1.1, "through": "2 Ru, 2 Ti", "top_eV": 2.06}, {"from": "2 Ru, 3 Ti", "site_eV": 1.97, "jump_Å": 1.0, "saddle": "none on the potential"}, {"from": "1 Ru, 4 Ti", "site_eV": 1.07, "jump_Å": 0.8, "through": "4 Ti", "top_eV": 1.1}, {"from": "5 Ti", "site_eV": 1.0, "jump_Å": 0.6, "saddle": "none on the potential"}, {"from": "4 Ti", "site_eV": 0.86, "jump_Å": 1.5, "through": "3 Ti", "top_eV": 1.46}, {"from": "1 Ru, 4 Ti", "site_eV": 1.45, "jump_Å": 1.9, "through": "1 Ru, 3 Ti", "top_eV": 1.98}, {"from": "1 Ru, 4 Ti", "site_eV": 0.81, "jump_Å": 1.9, "through": "3 Ti", "top_eV": 1.77}, {"from": "1 Ru, 4 Ti", "site_eV": 0.97, "jump_Å": 1.0, "saddle": "none on the potential"}, {"from": "2 Ru, 3 Ti", "site_eV": 1.65, "jump_Å": 0.8, "through": "1 Ru, 3 Ti", "top_eV": 1.75}, {"from": "2 Ru, 3 Ti", "site_eV": 1.66, "jump_Å": 1.0, "through": "2 Ru, 3 Ti", "top_eV": 1.91}, {"from": "2 Ru, 3 Ti", "site_eV": 1.94, "jump_Å": 2.0, "through": "1 Ru, 3 Ti", "rough_path's_top_eV": 2.03}, {"from": "1 Ru, 4 Ti", "site_eV": 1.53, "jump_Å": 0.1, "saddle": "none on the potential"}, {"from": "1 Ru, 4 Ti", "site_eV": 1.44, "jump_Å": 1.7, "through": "1 Ru, 2 Ti", "top_eV": 1.89}, {"from": "1 Ru, 3 Ti", "site_eV": 1.29, "jump_Å": 0.2, "saddle": "none on the potential"}, {"from": "1 Ru, 4 Ti", "site_eV": 1.13, "jump_Å": 2.0, "through": "4 Ti", "top_eV": 1.49}, {"from": "4 Ti", "site_eV": 0.07, "jump_Å": 1.6, "through": "4 Ti", "top_eV": 0.82}, {"from": "1 Ru, 4 Ti", "site_eV": 0.46, "jump_Å": 1.4, "through": "3 Ti", "top_eV": 1.19}, {"from": "1 Ru, 3 Ti", "site_eV": 1.26, "jump_Å": 2.1, "through": "1 Ru, 3 Ti", "top_eV": 1.59}, {"from": "1 Ru, 5 Ti", "site_eV": 0.81, "jump_Å": 2.2, "through": "1 Ru, 3 Ti", "top_eV": 1.55}, {"from": "2 Ru, 5 Ti", "site_eV": 0.92, "jump_Å": 0.0, "through": "2 Ru, 5 Ti", "rough_path's_top_eV": 1.24}, {"from": "2 Ru, 5 Ti", "site_eV": 1.29, "jump_Å": 1.4, "through": "1 Ru, 3 Ti", "top_eV": 2.11}]}}}, "cell 3": {"search": "On the potential, 220 starts, 100 shakes of the lower sites and 285 rough paths gave sites at 137 places over 1 Å apart, and 41 saddles. No saddles were found to join 9 of the paths that were refined, which count by their highest points. In its further search for the lowest site, 500 starts had the guest in a host atom's place, and that atom in a hole beside it.", "solution_energy_eV": {"r²SCAN": -4.5, "PBEsol": -4.37, "RPBE": -3.71}, "activation_energy_of_permeation_eV": {"r²SCAN": -2.87, "PBEsol": -2.85, "RPBE": -2.31}, "activation_energy_of_diffusion_eV": {"r²SCAN": 1.63, "PBEsol": 1.52, "RPBE": 1.4}, "r²SCAN": {"lowest_site": {"neighbours_Å": "Ti 1.99, Ti 2.04, Ti 2.06, Ti 2.07, Ru 2.15", "charge_e": -1.35, "cell's_moment_μB": {"with_the_guest": 0.0, "glass_alone": 0.0}, "wavenumbers_per_cm": "299, 448, 513", "partial_volume_Å³": 4.0, "estimated_change_at_a_relaxed_volume_eV": -0.02, "host's_largest_move_Å": "Ru 0.22", "without_the_guest": "the glass relaxes back", "atoms_near": "Ti 1.14 1.48 0.69; Ti -0.29 -1.74 -1.03; Ti -1.09 1.21 -1.26; Ti -1.62 -0.29 1.26; Ru 1.01 -1.22 1.45; Ti 1.90 0.01 -2.01; Ru -2.98 -0.98 -1.07; Ru 1.44 2.48 -1.78"}, "highest_saddle": {"neighbours_Å": "Ti 1.91, Ti 1.96, Ti 2.04, Ru 2.13", "charge_e": -1.27, "cell's_moment_μB": {"with_the_guest": 0.0, "glass_alone": 0.0}, "wavenumbers_per_cm": "245, 395, 550", "partial_volume_Å³": 6.4, "estimated_change_at_a_relaxed_volume_eV": -0.05, "host's_largest_move_Å": "Ru 0.32", "without_the_guest": "the glass relaxes back", "atoms_near": "Ti 0.57 1.22 -1.36; Ti -0.94 -1.63 -0.53; Ti -1.29 0.80 1.36; Ru 1.88 0.27 0.97; Ru -0.98 -1.69 1.79; Ru -2.29 0.92 -1.07; Ti 1.88 -2.26 0.38; Ti 1.50 2.69 1.25"}, "total_energies_over_the_lowest_site's_on_the_searches'_settings_eV": {"an_even_sample_of_the_places": [["1 Ru, 4 Ti", 0.83], ["1 Ru, 4 Ti", 1.12], ["1 Ru, 3 Ti", 1.29], ["2 Ru, 4 Ti", 1.56], ["1 Ru, 3 Ti", 1.87], ["3 Ru, 3 Ti", 1.95], ["3 Ru, 2 Ti", 2.25], ["3 Ru, 2 Ti", 2.3], ["2 Ru, 2 Ti", 2.68], ["3 Ru, 2 Ti", 3.0]], "one_period_of_the_chain": [{"from": "2 Ru, 3 Ti", "site_eV": 1.64, "jump_Å": 2.3, "through": "1 Ru, 3 Ti", "converged_saddle_eV": 1.65}, {"from": "1 Ru, 4 Ti", "site_eV": 1.08, "jump_Å": 1.7, "saddle": "none on the potential"}, {"from": "1 Ru, 3 Ti", "site_eV": 1.4, "jump_Å": 0.5, "through": "1 Ru, 3 Ti", "top_eV": 1.41}, {"from": "1 Ru, 4 Ti", "site_eV": 1.4, "jump_Å": 1.7, "through": "3 Ti", "top_eV": 1.66}, {"from": "2 Ru, 4 Ti", "site_eV": 1.1, "jump_Å": 1.2, "through": "1 Ru, 3 Ti", "top_eV": 1.31}, {"from": "1 Ru, 3 Ti", "site_eV": 1.23, "jump_Å": 0.9, "through": "1 Ru, 4 Ti", "top_eV": 1.27}, {"from": "1 Ru, 3 Ti", "site_eV": 1.22, "jump_Å": 0.8, "through": "1 Ru, 3 Ti", "top_eV": 1.22}, {"from": "2 Ru, 4 Ti", "site_eV": 1.14, "jump_Å": 2.0, "through": "1 Ru, 3 Ti", "top_eV": 1.61}, {"from": "1 Ru, 4 Ti", "site_eV": 0.57, "jump_Å": 0.9, "through": "2 Ru, 3 Ti", "top_eV": 0.94}, {"from": "2 Ru, 4 Ti", "site_eV": 0.93, "jump_Å": 1.6, "through": "1 Ru, 3 Ti", "top_eV": 1.38}, {"from": "1 Ru, 4 Ti", "site_eV": 0.98, "jump_Å": 1.3, "through": "1 Ru, 3 Ti", "top_eV": 1.2}, {"from": "1 Ru, 4 Ti", "site_eV": 0.96, "jump_Å": 1.8, "through": "3 Ti", "top_eV": 1.68}, {"from": "2 Ru, 4 Ti", "site_eV": 0.82, "jump_Å": 1.6, "through": "1 Ru, 3 Ti", "converged_saddle_eV": 1.64}, {"from": "1 Ru, 3 Ti", "site_eV": 1.36, "jump_Å": 1.6, "through": "1 Ru, 3 Ti", "top_eV": 1.44}, {"from": "1 Ru, 5 Ti", "site_eV": 0.11, "jump_Å": 2.0, "through": "1 Ru, 2 Ti", "top_eV": 1.68}, {"from": "1 Ru, 3 Ti", "site_eV": 1.28, "jump_Å": 1.0, "through": "3 Ti", "top_eV": 1.31}, {"from": "4 Ti", "site_eV": 1.15, "jump_Å": 0.8, "saddle": "none on the potential"}, {"from": "1 Ru, 5 Ti", "site_eV": 0.56, "jump_Å": 1.1, "saddle": "none on the potential"}]}}}}, "run_times": ["r²SCAN relaxation of the glass alone, in VASP, 3 runs (100 atoms): 536 to 629 s each on 16 vCPUs (Intel Xeon).", "a map of the guest's sites and hops on the learned potential PET-MAD-S 1.6, 3 runs (101 atoms): 2,280 to 2,663 s each on 32 vCPUs (AMD EPYC, Intel Xeon).", "r²SCAN single points, relaxations and vibrations at the guest's sites, in VASP, 5 runs (101 atoms): 973 to 4,267 s each on 32 vCPUs (AMD EPYC, Intel Xeon).", "final r²SCAN single point without spin, in VASP, 9 runs (100 to 101 atoms): 1,521 to 2,442 s each on 32 vCPUs (AMD EPYC, Intel Xeon).", "final r²SCAN single point with spin, in VASP, 3 runs (100 atoms): 3,439 to 5,127 s each on 32 vCPUs (AMD EPYC).", "r²SCAN single points with and without spin, in VASP, 6 runs (101 atoms): 690 to 1,207 s each on 16 vCPUs (AMD EPYC, Intel Xeon).", "final PBEsol single point without spin, in VASP, 9 runs (100 to 101 atoms): 486 to 822 s each on 32 vCPUs (AMD EPYC, Intel Xeon).", "final RPBE single point without spin, in VASP, 9 runs (100 to 101 atoms): 519 to 1,193 s each on 32 vCPUs (AMD EPYC, Intel Xeon).", "r²SCAN relaxation of the glass with its guest taken out, in VASP, 11 runs (100 atoms): 757 to 4,375 s each on 16 vCPUs (AMD EPYC, Intel Xeon).", "r²SCAN single points, saddles and vibrations along the guest's chains of hops, in VASP, 3 runs (101 atoms): 12,148 to 17,198 s each on 32 vCPUs (AMD EPYC, Intel Xeon).", "the guest in the host's atoms' places, on the learned potential PET-MAD-S 1.6, 3 runs (101 atoms): 742 to 1,763 s each on 32 vCPUs (AMD EPYC, Intel Xeon).", "r²SCAN single points of the guest's gas or crystal, in VASP (2 atoms): 526 s on 16 vCPUs (AMD EPYC).", "PBEsol single points of the guest's gas or crystal, in VASP (2 atoms): 488 s on 16 vCPUs (AMD EPYC).", "RPBE single points of the guest's gas or crystal, in VASP (2 atoms): 416 s on 16 vCPUs (AMD EPYC)."]}